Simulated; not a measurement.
{"formula": "MnPt2Cu", "space_group": "P4/mmm", "property": "relaxed structure and formation energy", "method": {"name": "r²SCAN", "program": "our DFT code", "known_error": "On magnetic metals in our tests, it missed measured formation enthalpies by 0.08 eV per atom and volumes by 2% on average. Its competing phases and elements may have used one too. Put on one zero, their energies agreed within 0.13 meV per atom in nine of ten, but about one magnetic run in fifty ended in another state."}, "notes": ["A learned potential took the relaxation's first steps, and DFT finished it. No distortion of lower symmetry was looked for, except any that an order of spins or orbitals brings, so the crystal may be unstable against one.", "The values with spin–orbit coupling rest on a further run, with no atom moved and the spins started along c. All the others leave it out. In our tests on six compounds, our DFT code and VASP differed by 0.01 eV per atom on average in the coupling's effect on the formation energy.", "The hull is built from a list of measured and predicted phases of these elements, in the same method. Most of those were relaxed by a learned potential and then loosely by DFT, which in a few left the potential's cell as it was.", "In our tests the cohesive energies of 22 transition metals missed by 0.4 eV per atom on average, and a compound carries its elements' errors in proportion.", "The states at the Fermi level are averaged over about 0.1 eV.", "The formation energy is relative to antiferromagnetic δ-Mn (lower in r²SCAN than its usual form), fcc Pt and fcc Cu.", "r²SCAN can give a metal moments that are too large, or that the real one lacks, and can choose the wrong order."], "caution": "Some of these results are doubtful; see the notes after them.", "structure": {"cell": {"a": 3.932, "c": 3.646}, "sites": [["Mn", "1a", 0, 0, 0], ["Pt", "2e", 0, 0.5, 0.5], ["Cu", "1c", 0.5, 0.5, 0]], "relaxed_in": "r²SCAN", "before_relaxation": {"source": "a calculated one from the Open Quantum Materials Database", "space_group": "P4/mmm", "cell": {"a": 3.952, "c": 3.656}, "sites": [["Mn", "1a", 0, 0, 0], ["Pt", "2e", 0, 0.5, 0.5], ["Cu", "1c", 0.5, 0.5, 0]]}}, "values": {"formation_energy_eV_per_atom": -0.491, "energy_above_hull_meV_per_atom": 0, "cohesive_energy_eV_per_atom": 5.11, "band_gap_eV": 0.0, "states_at_fermi_level_per_eV_per_atom": 0.36, "unenhanced_sommerfeld_coefficient_mJ_per_K2_per_mol_of_atoms": 0.84, "density_g_per_cm3": 14.98, "volume_Å3_per_atom": 14.09, "magnetic_order": "antiferromagnetic", "kind_of_order_is_decided_in_this_method": true, "net_moment_μB_per_formula_unit": 0.0, "formation_energy_with_spin_orbit_eV_per_atom": -0.469, "band_gap_with_spin_orbit_eV": 0.0, "states_at_fermi_level_with_spin_orbit_per_eV_per_atom": 0.38, "dimensions_of_bonding": 3, "is_polar": false, "nearest_neighbours_Å": {"Mn–Pt": 2.68, "Pt–Cu": 2.68}, "neighbours": {"Mn": "8 Pt at 2.68 Å and 4 Cu at 2.78 Å [cuboctahedron]", "Pt": "4 Mn at 2.68 Å, 4 Cu at 2.68 Å and 4 Pt at 2.78 Å [cuboctahedron]", "Cu": "8 Pt at 2.68 Å and 4 Mn at 2.78 Å [cuboctahedron]"}, "shortest_distances_of_other_pairs_Å": {"Mn–Mn": 3.65, "Cu–Cu": 3.65}, "lowest_mixture_of_other_formulas": [{"formula": "Mn2Pt5Cu", "space_group": "I4/mmm", "share_of_atoms": 0.5, "formation_energy_eV_per_atom": -0.505, "structure_is_by_analogy": true}, {"formula": "PtCu3", "space_group": "Pm-3m", "share_of_atoms": 0.25, "formation_energy_eV_per_atom": -0.158, "structure_is_from": "the Materials Project"}, {"formula": "MnPt", "space_group": "P4/mmm", "share_of_atoms": 0.25, "formation_energy_eV_per_atom": -0.76, "structure_is_from": "the Materials Project"}], "energy_above_that_mixture_meV_per_atom": -10}, "notes_on_the_results": {"notes": ["Learned potentials relaxed some other structures of this formula and put them higher, and DFT didn't calculate them, so one may still be lower. The nearest is in space group Fm-3m, and is estimated to lie about 50 meV per atom higher.", "The relaxed crystal is itself among the listed phases, one from OQMD."]}, "run_times": {"relaxation_and_ground_state": ["The learned potential PET-OMat, first guess at the structure, which DFT may not use (4 atoms): 9 s on 4 vCPUs (AMD EPYC).", "Our DFT code, r²SCAN single point, 8 runs (spin-polarised): from 5 s (4 atoms, 144 k-points) to 28 s (8 atoms, 384 k-points, light settings) on 4 vCPUs (AMD EPYC), summing to 2.1 min.", "Our DFT code, r²SCAN single point (8 atoms, 770 k-points, spin-polarised): 12 s on 16 vCPUs (Intel Xeon).", "Our DFT code, r²SCAN relaxation (4 atoms, 640 k-points, spin-polarised, 6 steps): 16 s on 4 vCPUs (AMD EPYC).", "Our DFT code, r²SCAN relaxation, 2 runs (spin-polarised): 19 s (4 atoms, 3,718 k-points, 6 steps) and 28 s (8 atoms, 770 k-points, 5 steps) on 16 vCPUs (AMD EPYC).", "Our DFT code, r²SCAN single point with band energies (8 atoms, 770 k-points, bands at 324 k-points, spin-polarised): 24 s on 16 vCPUs (AMD EPYC).", "Our DFT code, r²SCAN single point with density of states (8 atoms, 160 k-points, 1,280-point k-mesh for the density of states, spin-polarised): 15 s on 16 vCPUs (AMD EPYC).", "Our DFT code, r²SCAN+SOC single point with density of states (8 atoms, 160 k-points, 1,280-point k-mesh for the density of states): 2.2 min on 16 vCPUs (AMD EPYC).", "Together these used 71 vCPU-minutes."]}}